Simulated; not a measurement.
{"fragment": "CF3CHO", "formula": "C2HOF3", "face": "Rh(211)", "about": "Part of a network of reactions for the thermal atomic layer deposition of Rh on itself. The slab was cut from the crystal at rev-vdW-DF2's lattice (a = 3.811 Å), and is 8.4 Å thick, with its lowest 50% of atoms held. It has (111) terraces three atoms wide, between (100) steps. In rev-vdW-DF2's tests of this slab with Cl, CO and an adatom, a finer k-mesh than the energies' moved an energy of adsorption by up to 0.02 eV (1.3%), a wider cell (where the site was the same) by 0.006 eV (0.4%), and more held layers by 0.03 eV (1.7%), where the percentages are of those energies' mean size. The clean slab has no moment in rev-vdW-DF2, but r²SCAN+rVV10 has a magnetic state that is 2 meV an atom lower, which isn't used.", "method": "Plane-wave PAW DFT. rev-vdW-DF2 made the structures and vibrations, from starts that learned potentials proposed, and r²SCAN+rVV10, optB88-vdW and RPBE are single points on those structures. optB88-vdW is close kin to rev-vdW-DF2, so their agreement shows little, and RPBE has no dispersion, so it binds large fragments too weakly. A star marks what is adsorbed. Each fragment is alone in its cell on a clean face, where a film that grows is crowded and rough. Energies are electronic, with no zero-point energy unless they say so. The slab is Rh72, with its lowest 36 atoms held, in a cell of 1.07 nm² by 25 Å, with a dipole correction. Its k-mesh is 2×2 shifted for structures and 3×3 for energies, which are extrapolated from a Gaussian smearing of 0.2 eV. Each energy had a search for lower electronic states. rev-vdW-DF2's also tested for a magnet, and the other methods have spin only where it found one. Free molecules and solids were relaxed in rev-vdW-DF2 too, in cells and meshes of their own, and each method has one cutoff for them and the slab. Atoms count as bonded within 1.22 times the sum of their covalent radii plus 0.1 Å, and hollows of different stacking aren't told apart. Wavenumbers are with the slab held still, so by the reduced mass the stretch of a bond to one of its atoms is too low, by up to about half where that atom is much the lighter.", "search": "The learned potential PET-MAD relaxed 112 starts, which were made by docking it at random sites. It then tried 96 changes to the lowest. Another learned potential relaxed 144 more starts. DFT relaxed 5 of the proposed structures.", "known_errors": ["Against 9 binding energies of H, O and small molecules on Ru, Rh and Ir, derived from measurements, the mean absolute error was 0.33 eV (29% of the mean size) in rev-vdW-DF2, 0.49 (43%) in r²SCAN+rVV10, 0.33 (29%) in optB88-vdW and 0.29 (25%) in RPBE. In rev-vdW-DF2, all of them were too strong. RPBE's error is mostly that of NH₃ and two alkanes, which it binds too weakly or not at all. In rev-vdW-DF2, 7 differences between them of over 0.2 eV (0.61 on average) were 25% off, and 100% had the right sign. So rev-vdW-DF2 missed our pass mark (0.2 eV and 25%, with differences under 50% off and 85% right in sign). Trends between faces are barely tested. No measured case had a halogen, a precursor or a large ligand, or was on Mo or a compound.", "A random 75 early fragments were searched again, about three times as hard and from another seed. In rev-vdW-DF2 that found a state over 0.1 eV lower (3% of a mean formation energy) in 6 of them, by at most 0.8 eV. The larger ones among them had had about 50 to 65 starts on PET-MAD, where later ones have 112."], "adsorption_energy_eV": {"reaction": "CF3CHO(g) → CF3CHO*", "rev-vdW-DF2": -1.56, "r²SCAN+rVV10": -1.88, "optB88-vdW": -1.62, "RPBE": -0.71, "range": "1.17 eV, 81% of their mean size (0.32 eV without RPBE)", "signs": "agree"}, "formation_energy_eV": {"reaction": "H2O(g) + 2 CH4(g) + 3 HF(g) → CF3CHO* + 6 H2(g)", "rev-vdW-DF2": 3.23, "r²SCAN+rVV10": 3.29, "optB88-vdW": 3.06, "RPBE": 4.6, "range": "1.54 eV, 43% of their mean size (0.23 eV without RPBE)", "signs": "agree"}, "desorption": {"about": "Whole, by detailed balance with an ideal gas, assuming that every collision sticks with no barrier, on 15 sites a nm². It may react sooner. The adsorbate's atoms vibrate harmonically on a rigid slab, with imaginary modes and those under 50 cm⁻¹ raised to that, which understates the entropy of what is loosely bound.", "°C": [200, 300, 400], "rev-vdW-DF2_zero_point_change_on_adsorbing_eV": 0.01, "free_energy_of_adsorption_at_10_Pa_eV": {"rev-vdW-DF2": [-0.22, 0.06, 0.33], "r²SCAN+rVV10": [-0.53, -0.26, 0.01], "optB88-vdW": [-0.27, 0.0, 0.28], "RPBE": [0.63, 0.91, 1.18]}, "log10_rate_constant_per_s": {"rev-vdW-DF2": [1.6, 4.4, 6.3], "r²SCAN+rVV10": [-1.7, 1.6, 3.9], "optB88-vdW": [1.0, 3.9, 5.9], "RPBE": [10.6, 11.8, 12.7], "range": [12.3, 10.2, 8.8], "range_without_RPBE": [3.3, 2.8, 2.4]}}, "in_rev-vdW-DF2": {"bonded": "O to 1 Rh; C to 1 Rh", "bonds_to_the_slab_Å": {"O1–Rh(s)": [1.97], "C2–Rh(s)": [2.09]}, "own_bonds_Å": {"O1–C2": 1.34, "C2–H3": 1.12, "C2–C4": 1.53, "C4–F5": 1.36, "C4–F6": 1.35, "C4–F7": 1.36}, "bader_charge_e": -0.53, "bader_charges_e": {"O1": -0.94, "C2": 0.53, "H3": 0.06, "C4": 1.72, "F5": -0.64, "F6": -0.65, "F7": -0.61}, "work_function_eV": {"clean": 5.15, "with_it": 5.56}, "d_band_centre_of_the_bonded_atoms_when_clean_eV": -1.6, "largest_move_of_a_slab_atom_Å": 0.07, "wavenumbers_cm-1": "30 45 53 87 137 220 228 380 443 483 529 547 666 816 839 1060 1068 1135 1173 1268 2806", "poses_and_their_eV_above_it_on_the_structures_mesh": [["O to 1 Rh; C to 1 Rh", 0.0], ["O to 1 Rh; C to 1 Rh", 0.03], ["O to 2 Rh; C to 1 Rh", 0.05], ["O to 2 Rh; C to 1 Rh", 0.09]], "structure_Å": "O1 0.00 0.00 1.88; C2 0.98 -0.91 1.94; H3 0.69 -1.88 2.41; C4 2.25 -0.38 2.61; F5 3.24 -1.30 2.58; F6 2.71 0.76 2.04; F7 2.01 -0.10 3.92; Rh(s) -0.79 -0.05 0.07; Rh(s) 1.26 -1.76 0.05"}, "run_times": ["a search for a fragment's poses with the learned potential PET-MAD (79 atoms): 589 s on 16 vCPUs (AMD EPYC).", "relaxations with a learned potential, and not DFT (79 atoms): 49 s on one shared H100.", "rev-vdW-DF2 relaxation of a slab, 6 runs (72 to 79 atoms): 34 to 317 s each on 16 vCPUs (AMD EPYC, Intel Xeon).", "rev-vdW-DF2 single point on a slab, with a search for lower electronic states, 3 runs (72 to 79 atoms): 25 to 442 s each on 16 vCPUs (AMD EPYC, Intel Xeon).", "r²SCAN+rVV10 single point on a slab, with a search for lower electronic states, 2 runs (72 to 79 atoms): 122 to 300 s each on 16 vCPUs (AMD EPYC).", "optB88-vdW single point on a slab, with a search for lower electronic states, 2 runs (72 to 79 atoms): 38 to 119 s each on 16 vCPUs (AMD EPYC, Intel Xeon).", "RPBE single point on a slab, with a search for lower electronic states, 2 runs (72 to 79 atoms): 29 to 157 s each on 16 vCPUs (AMD EPYC, Intel Xeon).", "rev-vdW-DF2 force constants of an adsorbate by finite differences in the DFT code, 2 runs (79 atoms): 335 to 388 s each on 16 vCPUs (AMD EPYC)."]}